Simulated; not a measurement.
{"property": "XPS core-level shifts at a defect", "host": "α-quartz SiO₂", "formula": "SiO2", "space_group": "P3_221", "defect": "As on a site of Si next to an interstitial O", "symbol": "As_Si–O_i(-1)", "charge": -1, "series": ["Core-level shifts of As in α-quartz SiO₂", "Core-level shifts of the host's atoms around a guest on a site of Si next to an interstitial O in α-quartz SiO₂"], "method": "Every value is calculated by DFT, and not measured, in the plane-wave PAW program VASP 6.6.1. The cell has 144 sites, on a lattice from r²SCAN in our DFT code, with one mean-value k-point, a cutoff of 410 eV and the PAW files As_GW, O and Si_GW. The start is the lowest state of this charge in an earlier search of many sites, shapes and spins, in r²SCAN and HSE06. Its relaxation is in the meta-GGA r²SCAN, as a closed shell. That state's bonds, charges and core levels are used to choose at most three atoms, within 5.5 Å of the defect. On that structure, r²SCAN, the screened hybrid HSE06 and the GGA PBEsol give each one's binding energy as the difference of two total energies (ΔSCF), without and with a whole core hole. Its electron leaves the cell, the valence electrons relax, and the atoms and the other core electrons are held. The hole has no spin, and there is no spin–orbit coupling. Such an energy holds a constant of the PAW file, so only its shift is given, from a reference in the same supercell. Our own code aligns each cell with the perfect one by its far atoms' core levels, and takes out the potential of a charged defect's images, as Kumagai and Oba's point charges (Phys. Rev. B 89, 195205) in the crystal's calculated static permittivity. Bader charges are from critic2, with the smooth valence density summed in the whole density's basins, so they can differ from all-electron ones. The warm-ups start from neutral atoms' density, which in a charged cell draws a harmless warning from VASP's mixer (BRMIX).", "definitions": "A positive shift is to a higher binding energy. It's that between two peaks of one sample, with one Fermi level, in the limit of few defects. A defect that moves the Fermi level also moves all the peaks together, which isn't counted. A charged defect's own potential is counted, with no screening by free carriers or by a nearby defect of the other sign. The initial-state part is from the Kohn–Sham core level in the ground state, and the screening part is the rest, which is negative where the electrons screen the hole better than at the reference. The final state is the one that an SCF with a closed shell reached, and there are no satellites, widths or intensities. Few atoms lie beside a dilute defect, so a shift doesn't show that its peak could be seen. A small v is a vacancy.", "lab_check": "This method missed its lab check, whose mark was a mean miss of 25%. On 36 shifts of a host's atom with one or two known bonds changed, r²SCAN's mean miss was 0.63 eV, or 56% of the measured shifts' mean size (59% in HSE06 and 52% in PBEsol). Of the 34 that were measured at 0.3 eV or more, it gave 33 the right sign and 1 almost no shift, but it gave the smaller shift of Si–H in silicon the wrong sign. All are lines of O, C, Si, Ge or As, so no metal's line was checked, and none was measured at a lone defect in a bulk crystal. They are of the same bond at a surface, at an interface or in a film, where its strain, screening and charge differ. Our shift was too large in 13 of the 14 where our defect was charged (mostly O–H), and too small in 15 of the 22 where it was neutral. On 6 shifts between two forms of a guest, mostly in heavily doped or implanted samples, r²SCAN's mean miss was 2.55 eV (89%), with every sign right. Most of that miss is from two shifts in SiO₂ between forms of opposite charge, which it made about 2.5 times too large.", "known_error": "In our tests in r²SCAN, a cell about twice as large moved 35 shifts at 16 charged defects by a mean 0.02 eV (1.5% of their mean size) and at most 0.08, and 12 shifts at 6 neutral ones by a mean 0.04 eV (6%) and at most 0.15, at a deep defect in silicon. A cutoff of 600 eV with harder PAW files for the light elements moved 20 shifts by a mean 0.01 eV (0.7%). Like atoms' core levels in the perfect cells differ by up to 0.04 eV, and mostly by under 0.01, so a shift of under 0.1 eV means little. Searching 61 defects again, with three times the random moves, found a lower state at 7 of their 183 stable charges (4%).", "notes": ["This PAW file for As freezes the shallow 3d shell that holds the hole, which can put its shifts off, above all beside O or F. ", "In our tests on a few gas molecules, the frozen core of this PAW file for Si made Si 2p shifts about 10% larger than all-electron ΔSCF's in PySCF with bonds to F or Cl, and about 20% with bonds to O."], "lines": [{"line": "As 3d", "atom": "As2", "which": "the defect's own As", "neighbours_in_r²SCAN": "5 O at 1.73 to 1.80 Å", "Bader_charge_in_r²SCAN_e": 2.77, "against": "the line of As_Si(+1) in the same crystal", "shift_eV": {"r²SCAN": -3.5, "HSE06": -3.53, "PBEsol": -3.39}, "agreement_between_methods": "The three methods agree on the sign. They span 0.14 eV, or 4% of their mean size.", "parts_in_r²SCAN_eV": {"initial_state": -3.37, "screening": -0.13}, "alignment_and_images_included_in_r²SCAN_eV": -1.39, "reference_sites_in_r²SCAN": [{"neighbours": "4 O at 1.68 Å", "Bader_charge_e": 2.83}]}, {"line": "O 1s", "atom": "O1", "which": "part of the defect itself, on no site of O's own or sharing one", "neighbours_in_r²SCAN": "1 Si at 1.70 Å and 1 As at 1.79 Å", "Bader_charge_in_r²SCAN_e": -1.37, "against": "the line of O in the perfect crystal", "shift_eV": {"r²SCAN": -2.47, "HSE06": -2.46, "PBEsol": -2.4}, "agreement_between_methods": "The three methods agree on the sign. They span 0.07 eV, or 3% of their mean size.", "parts_in_r²SCAN_eV": {"initial_state": -1.73, "screening": -0.74}, "alignment_and_images_included_in_r²SCAN_eV": -0.65, "reference_sites_in_r²SCAN": [{"neighbours": "2 Si at 1.61 to 1.62 Å", "Bader_charge_e": -1.62}]}, {"line": "Si 2p", "atom": "Si3", "which": "the Si whose bonds the defect changes most, or one of several such, which is on or near a site of its own, 1.7 Å from the nearest part of the defect", "neighbours_in_r²SCAN": "5 O at 1.67 to 1.87 Å", "Bader_charge_in_r²SCAN_e": 3.22, "against": "the line of Si in the perfect crystal", "shift_eV": {"r²SCAN": -1.55, "HSE06": -1.56, "PBEsol": -1.54}, "agreement_between_methods": "The three methods agree on the sign. They span 0.02 eV, or 1% of their mean size.", "parts_in_r²SCAN_eV": {"initial_state": -1.25, "screening": -0.3}, "alignment_and_images_included_in_r²SCAN_eV": -0.64, "reference_sites_in_r²SCAN": [{"neighbours": "4 O at 1.61 to 1.62 Å", "Bader_charge_e": 3.23}]}], "structure_in_r²SCAN": {"shape": "One O lies between the sites, with 1 Si at 1.70 Å and 1 As at 1.79 Å. One As lies 0.33 Å from a 4-fold site of Si, with 5 O at 1.73 to 1.80 Å. Those two atoms are 1.79 Å apart.", "largest_force_eV_per_Å": 0.03, "triplet_above_the_closed_shell_at_this_structure_and_k_point_eV": 5.33, "nearest_and_most_shifted_atoms": {"columns": "atom, x, y and z (Å from the defect's middle), Bader charge (e), and initial-state shift (eV; As 3d, O 1s and Si 2p) from its own site in the perfect crystal, or for one of the defect's own atoms from its reference", "rows": ["O1 0.457 -0.767 -0.041 -1.37 -1.73", "As2 -0.457 0.767 0.041 +2.77 -3.37", "Si3 0.811 -1.025 1.601 +3.22 -1.25", "O4 0.036 0.671 1.699 -1.27 -1.44", "O5 0.487 1.540 -1.209 -1.40 -0.46", "O6 -1.786 0.039 -0.853 -1.38 -0.61", "O7 -1.495 2.203 0.352 -1.41 -0.91", "O8 1.321 -2.585 1.188 -1.60 -2.08", "O9 -0.296 -1.513 -2.609 -1.61 -0.82", "Si10 -1.706 -1.223 -1.893 +3.23 -0.70", "O11 2.235 -0.543 2.318 -1.61 -1.38", "Si12 1.926 -3.399 -0.020 +3.22 -1.29", "O13 3.334 -0.176 -0.741 -1.62 -0.77", "O14 -0.189 -1.581 2.811 -1.60 -1.51", "O15 2.607 -2.625 -1.273 -1.62 -0.91", "Si16 -1.588 3.192 1.631 +3.22 -0.78", "O17 3.138 -4.235 0.641 -1.61 -1.12"]}, "references": {"As_Si(+1)": "One As lies on a 4-fold site of Si, with 4 O at 1.68 Å."}, "primitive_cell_Å": ["4.9192 0.0000 0.0000", "-2.4596 4.2602 0.0000", "0.0000 0.0000 5.4160"], "supercell_matrix": [[-2, 1, 0], [-2, -3, 0], [2, 1, 2]], "nearest_image_Å": 13}, "run_times": ["r²SCAN relaxation in VASP, with core levels and a triplet's single point (145 atoms): 1,281 s on 16 vCPUs (AMD EPYC).", "r²SCAN relaxation of the perfect cell in VASP, with core levels and Bader charges (144 atoms): 271 s on 16 vCPUs (Intel Xeon).", "r²SCAN relaxation in VASP, with core levels, a triplet's single point and Bader charges (144 atoms): 1,133 s on 16 vCPUs (AMD EPYC).", "r²SCAN single point in VASP, and its Bader charges in critic2, 3 runs (144 to 145 atoms): 191 to 231 s each on 16 vCPUs (AMD EPYC, Intel Xeon).", "r²SCAN single points without a core hole and with each, in VASP, from a semilocal warm-up, 4 runs (144 to 145 atoms): 248 to 801 s each on 16 vCPUs (AMD EPYC, Intel Xeon).", "HSE06 single point without a core hole, in VASP, from a semilocal warm-up, 3 runs (144 to 145 atoms): 596 to 751 s each on 16 vCPUs (AMD EPYC).", "HSE06 single point with a core hole, in VASP, from a semilocal warm-up, 6 runs (144 to 145 atoms): 539 to 1,044 s each on 16 vCPUs (AMD EPYC, Intel Xeon).", "PBEsol single points without a core hole and with each, in VASP, from a semilocal warm-up, 4 runs (144 to 145 atoms): 152 to 333 s each on 16 vCPUs (AMD EPYC).", "PBEsol single point without a core hole, in VASP, from a semilocal warm-up (144 atoms): 74 s on 16 vCPUs (Intel Xeon)."]}